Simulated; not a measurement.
{"formula": "KOs2O6", "space_group": "Fd-3m", "property": "sound speeds, the Debye temperature, and rough estimates of the thermal conductivity", "method": {"name": "Christoffel's equation for sound, starting from the crystal as relaxed in r²SCAN", "program": "dft", "in_general": "The elastic constants, from strained cells in the ground state's own method, give the speeds and the Debye temperature. Cahill's model gives the conductivity of a glass, and Slack's formula a rough one for the crystal, with no scattering calculated and the anharmonicity guessed from Poisson's ratio. In our test on 51 measured crystals, with r²SCAN's elastic constants, Slack's was typically off by a factor of 2.6, either way. The ground state's own program gives the stresses. Our own scripts fit the elastic constants to them, and apply the published formulas.", "caveats": ["The ground state's runs didn't search the filling of the open d or f shell, so a state of lower energy, perhaps with a gap, may have been missed."]}, "caution": "Some of these results are doubtful; see the notes after them.", "values": {"longitudinal_sound_speed_of_a_polycrystal_in_km/s": null, "shear_sound_speed_of_a_polycrystal_in_km/s": null, "Debye_mean_of_the_sound_speeds_in_km/s": null, "highest_sound_speed_in_any_direction_in_km/s": null, "lowest_sound_speed_in_any_direction_in_km/s": null, "acoustic_impedance_of_a_polycrystal_in_MRayl": null, "Debye_temperature_from_the_elastic_constants_in_K": null, "least_lattice_thermal_conductivity_at_300_K_by_Cahill's_model_in_W/(m_K)": null, "lattice_thermal_conductivity_at_300_K_by_Slack's_formula_in_W/(m_K)": null}, "structure": {"origin_choice": 2, "cell": {"a": 10.088}, "sites": [["K", "8a", 0.125, 0.125, 0.125], ["Os", "16d", 0.5, 0.5, 0.5], ["O", "48f", 0.433, 0.125, 0.125]], "relaxed_in": "r²SCAN", "starting_structure": "a measured one from the Crystallography Open Database"}, "notes_on_the_results": {"notes": ["Sound, from the elastic constants by the DFT code's r²SCAN: there are no speeds to give.", "Stiffness: a strain of about 2% moves atoms by up to 0.31 Å, too far for the stresses to be taken as linear in it, so there are no reliable elastic constants. The crystal is very soft along that motion, or unstable. Atoms of the site K move furthest, one of them roughly along c, under the strain ε₃ = +2%, ε₆ = −3%.", "A linear fit to the stresses all the same gives, in GPa, C₁₁ = 214, C₁₂ = 82.9, C₄₄ = 92.6 (atoms relaxed under strains of about 2%, averaged over magnetic domains). Hill's mean of those gives a bulk modulus of 127 GPa and a shear modulus of 80.6 GPa. These numbers may be far off, and don't count as results."]}, "run_times": {"this_calculation": ["r²SCAN relaxation in a fixed cell for the elastic constants (36 atoms, 700 k-points, spin-polarised, 20 steps): 3.9 h on 32 vCPUs (Intel Xeon).", "r²SCAN relaxation in a fixed cell for the elastic constants, 4 runs (36 atoms, 700 k-points, spin-polarised): from 32 min (6 steps) to 5.3 h (15 steps) on 16 vCPUs, summing to 7.8 h.", "Together these used 248 vCPU-hours."]}}